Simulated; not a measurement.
{"film": "amorphous In–Ga–Zn oxide (In:Ga:Zn = 2:1:1)", "defect": "one added H", "method": "Plane-wave PAW DFT in VASP 6.6.1, with the potentials In_d, Ga_d_GW, Zn, O and H, at 450 eV, in a periodic amorphous cell of about 72 metal atoms, made self-consistent at the one k-point (¼, ¼, ¼). Each run begins with a rough one in PBEsol, which in a charged cell gives a BRMIX warning, as it starts from neutral atoms. Every run is a single point at a structure that r²SCAN relaxed in our DFT code, in a cell that a learned potential had quenched. A defect's structure is a minimum from a search about one site. It needn't be the lowest there, nor its charge the stable one. The cell has one defect for about 100 O, and a uniform background cancels any charge. Its O are matched to the perfect film's by the least movement, which also names any vacant site, and a distance from the defect is from the nearest of that site and its H. The O K edge is the absorption of X-rays by one O's 1s electron, in the dipole approximation, as the mean of three polarisations. The cell is made self-consistent, without spin, with a whole 1s electron or half of one taken from that O and from the cell, in the meta-GGA r²SCAN or LAK. With that density held, the empty levels are found at four special k-points. A line's energy is its level, plus the cost in total energy of the whole hole in the same functional, plus one constant for each method, which puts crystalline ZnO's highest peak at 537.6 eV, the median of seven published spectra, which span 1.1 eV. Lines are Gaussians, 1 eV wide at half height, and there are no vibrations or excitations of a second electron. Everything is for 528 to 548 eV. The edge is where the cross-section first reaches 0.25 Mb, the mean energy is weighted by it, and a peak is a maximum that stands out by 3% of the highest. An initial-state shift is the depth of r²SCAN's 1s level with no hole, less the mean in the perfect cell. For that, the levels of the half of the atoms that lie furthest from the defect are aligned with the perfect cell's. The O is the hydroxyl's, or at a vacancy the one within 4 Å whose level the vacancy changes most, up or down. It's compared with the O at the same site of the perfect film. A film's spectrum would be the mean over all its O. The initial-state shifts aren't corrected for the charged defect's periodic images or background. In, Ga and Zn count as bonded to O within 2.65, 2.35 and 2.5 Å, and to H within 2.45, 2.2 and 2.25, and H to O within 1.3.", "film's_making": "The film is modelled by 8 cubic, periodic and stoichiometric cells of 171 atoms, with no surface and no hydrogen of their own. A learned potential cooled each from a melt, at 10 K/ps from 1,900 to 700 K, at no pressure. r²SCAN relaxed the cells to zero pressure, though a cube keeps a shear stress of about 1 GPa, and aged them: it put a vacancy (neutral, and +2) or a proton at each O, or a hydride beside each metal atom, relaxed, undid that and relaxed again, and kept any form that was over 0.04 eV lower with no O–O or metal–metal bond. A wider search can still find lower ones. A sputtered or ALD film isn't made so, and its structure may differ.", "known_errors": "At three sites in r²SCAN with a whole hole, a 3×3×3 mesh in place of the four k-points changed the cross-section by 1% on average, and moved the edge and peaks by at most 0.1 eV, though a faint peak can come or go. No larger cell was tried, and no second code has repeated a spectrum.", "lab_check": "Six measured peaks of crystalline β-Ga₂O₃, In₂O₃ and Mg(OH)₂ were compared with our nearest ones. On the scale that we had fixed beforehand, from the highest peaks of ZnO and MgO, r²SCAN's with a whole hole were 1.0 eV off on average, or 30% of the peaks' spacing, which misses our bar of 15%. That matched different peaks of MgO, so after seeing the spectra we set the scale here on ZnO alone. On it the miss is 0.5 eV (15%) with a whole hole in either functional, which is no fresh test. Half a hole does as well on the oxides, but gives no separate first peak in the hydroxide. The heights weren't checked, and we found no measured spectrum of a film like these or of a defect.", "series": "O K edges: added H atoms in amorphous In–Ga–Zn oxide (In:Ga:Zn = 2:1:1)", "cell": {"name": "cell 2, site 107", "atoms_with_no_defect": "In36 Ga18 Zn18 O99", "side_Å": 13.01, "film's_density_g/cm³": 6.1}, "charge": "+1", "hydrogen_is": "a hydroxyl", "atoms_within_4_Å_of_the_defect_or_described_below,_by_their_numbers_in_this_cell,_xyz_in_Å": "H 171: 0.00 0.00 0.00; O 98: 0.76 0.59 0.05; Zn 64: 0.35 1.39 1.85; O 116: -1.37 0.43 1.97; O 119: -1.25 -2.16 -0.28; In 5: 2.34 -0.70 -0.84; O 107: 0.70 -1.45 -2.10; In 6: -1.36 -0.78 -2.21; O 92: 1.52 -2.26 0.48; O 82: -1.03 1.32 -2.37; In 17: -2.46 -1.16 1.08; In 10: 0.92 2.24 -1.64; O 154: -2.86 0.03 -0.74; In 30: -2.32 2.07 -0.67; O 118: -0.49 3.17 -0.20; In 4: 1.51 -1.60 2.53; O 168: 2.48 0.92 -2.14; In 31: 0.43 -3.30 -1.07; O 81: 1.44 0.41 3.21; O 80: 3.71 0.23 0.45; O 85: -0.50 -2.23 3.01", "O": "atom 98", "is": "a hydroxyl's O", "neighbours_(and_how_many_O_each_metal_has)": "Zn at 2.01 Å (4 O), In at 2.22 Å (6 O), In at 2.37 Å (7 O); H at 0.967 Å", "from_the_defect_Å": 0.97, "in_the_perfect_film": "Zn at 1.90 Å (4 O), In at 2.09 Å (6 O), In at 2.15 Å (7 O)", "moved_from_there_Å": 0.23, "initial-state_shift_in_r²SCAN_eV": 1.03, "of_which_the_change_from_the_perfect_film_eV": 1.76, "absorption_in_the_perfect_film": {"cross-section_in_Mb_at_every_0.5_eV_from_528_eV": {"r²SCAN, whole hole": "0.00 0.00 0.00 0.00 0.02 0.05 0.12 0.23 0.40 0.64 0.82 0.78 0.65 0.66 0.70 0.70 0.72 0.73 0.80 0.85 0.83 0.80 0.82 0.76 0.60 0.49 0.44 0.39 0.34 0.31 0.32 0.36 0.37 0.32 0.30 0.32 0.35 0.35 0.33 0.31 0.29", "r²SCAN, half a hole": "0.00 0.00 0.01 0.02 0.05 0.10 0.17 0.27 0.43 0.64 0.77 0.76 0.72 0.71 0.70 0.74 0.72 0.75 0.86 0.97 0.99 1.03 1.14 1.05 0.80 0.66 0.58 0.50 0.42 0.41 0.44 0.45 0.40 0.36 0.38 0.39 0.40 0.39 0.36 0.33 0.33", "LAK, whole hole": "0.00 0.00 0.00 0.00 0.02 0.06 0.13 0.23 0.39 0.64 0.82 0.76 0.64 0.66 0.69 0.67 0.68 0.69 0.76 0.81 0.81 0.78 0.80 0.77 0.61 0.49 0.43 0.37 0.33 0.30 0.31 0.35 0.36 0.32 0.29 0.31 0.34 0.34 0.33 0.30 0.29"}, "peaks_in_eV_(and_Mb)": {"r²SCAN, whole hole": "533.1 (0.83), 537.6 (0.85), 543.8 (0.37), 546.3 (0.35)", "r²SCAN, half a hole": "533.2 (0.78), 539.1 (1.15), 543.3 (0.45), 546.0 (0.40)", "LAK, whole hole": "533.1 (0.82), 537.7 (0.82), 539.1 (0.81), 543.8 (0.36), 546.3 (0.34)"}, "edge_eV": {"r²SCAN, whole hole": 531.58, "r²SCAN, half a hole": 531.41, "LAK, whole hole": 531.58}, "mean_energy_eV": {"r²SCAN, whole hole": 538.38, "r²SCAN, half a hole": 538.57, "LAK, whole hole": 538.37}}, "absorption_with_the_defect": {"cross-section_in_Mb_at_every_0.5_eV_from_528_eV": {"r²SCAN, whole hole": "0.00 0.00 0.00 0.00 0.00 0.00 0.00 0.00 0.02 0.07 0.17 0.32 0.56 0.89 1.28 1.28 0.98 0.91 0.89 0.79 0.73 0.73 0.73 0.84 0.89 0.79 0.69 0.71 0.73 0.65 0.50 0.39 0.34 0.33 0.34 0.40 0.46 0.43 0.36 0.32 0.32", "r²SCAN, half a hole": "0.00 0.00 0.00 0.00 0.00 0.00 0.00 0.00 0.02 0.05 0.10 0.18 0.29 0.46 0.76 1.03 1.01 0.97 1.04 0.99 0.88 0.77 0.81 1.01 1.09 0.98 0.94 1.01 1.00 0.85 0.67 0.54 0.45 0.41 0.44 0.54 0.57 0.48 0.41 0.40 0.38", "LAK, whole hole": "0.00 0.00 0.00 0.00 0.00 0.00 0.00 0.00 0.02 0.09 0.21 0.37 0.62 0.91 1.20 1.25 0.99 0.87 0.85 0.77 0.70 0.71 0.70 0.78 0.86 0.79 0.68 0.68 0.72 0.67 0.53 0.40 0.35 0.33 0.33 0.36 0.43 0.43 0.37 0.32 0.32"}, "peaks_in_eV_(and_Mb)": {"r²SCAN, whole hole": "535.2 (1.36), 539.9 (0.90), 541.9 (0.73), 546.1 (0.46)", "r²SCAN, half a hole": "535.7 (1.05), 537.0 (1.04), 539.9 (1.10), 541.7 (1.02), 545.8 (0.57)", "LAK, whole hole": "535.3 (1.29), 540.0 (0.86), 542.0 (0.72), 546.3 (0.44)"}, "edge_eV": {"r²SCAN, whole hole": 533.29, "r²SCAN, half a hole": 533.84, "LAK, whole hole": 533.15}, "mean_energy_eV": {"r²SCAN, whole hole": 539.33, "r²SCAN, half a hole": 540.07, "LAK, whole hole": 539.31}}, "change_from_the_perfect_film_eV": {"edge": {"r²SCAN, whole hole": 1.71, "r²SCAN, half a hole": 2.43, "LAK, whole hole": 1.57}, "mean energy": {"r²SCAN, whole hole": 0.95, "r²SCAN, half a hole": 1.5, "LAK, whole hole": 0.94}}, "run_times": ["r²SCAN ground state, with core levels and field gradients, in VASP, 2 runs (171 to 172 atoms): 487 to 510 s each on 16 vCPUs (AMD EPYC).", "r²SCAN single point with a core hole, and its absorption at that density, in VASP, 2 runs (171 to 172 atoms): 1,742 to 2,204 s each on 16 vCPUs (AMD EPYC).", "r²SCAN single point with half a core hole, and its absorption at that density, in VASP, 2 runs (171 to 172 atoms): 1,811 to 2,046 s each on 16 vCPUs (AMD EPYC, Intel Xeon).", "LAK single point with a core hole, and its absorption at that density, in VASP, 2 runs (171 to 172 atoms): 1,655 to 1,932 s each on 16 vCPUs (Intel Xeon).", "LAK ground state, with core levels and field gradients, in VASP, 2 runs (171 to 172 atoms): 765 to 799 s each on 16 vCPUs (AMD EPYC)."]}